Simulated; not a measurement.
{"formula": "Sr5Ge2N6", "space_group": "C2/c", "property": "point defect", "of": {"defect": "C on N's site", "site": ["N", "8f", 0.2169, 0.0744, 0.4364]}, "method": {"name": "HSE06 supercell at one k-point, with the atoms held where r²SCAN left them after a search in PBEsol, and corrected for its size", "program": "VASP 6.6.1, with our DFT code for the band gap and the permittivities, and pydefect 0.10.1 for the correction", "known_error": "Only two deep acceptors' levels were checked, which were 0.06 and 0.13 eV deeper than measured."}, "notes": ["Only the nearest neighbours are listed, so longer bonds may be left out.", "The remaining notes are on the crystal's structure and ground state.", "The gap in r²SCAN is typically 20 to 30% too narrow, by our tests."], "caution": "Some of these results are doubtful; see the notes after them.", "values": {"host_band_gap_eV": 2.51, "stable_charges": [0, -1], "transition_levels": [{"charges": "0/-1", "above_valence_band_eV": 1.34, "below_conduction_band_eV": 1.17}]}, "structure": {"cell": {"a": 10.381, "b": 6.556, "c": 13.561, "beta": 100.17}, "sites": [["Sr", "4e", 0, 0.1215, 0.25], ["Sr", "8f", 0.0581, 0.2344, 0.9968], ["Sr", "8f", 0.1553, 0.4122, 0.7155], ["Ge", "8f", 0.223, 0.3746, 0.4239], ["N", "8f", 0.0564, 0.4613, 0.373], ["N", "8f", 0.1484, 0.0435, 0.6483], ["N", "8f", 0.2169, 0.0744, 0.4364]], "relaxed_in": "r²SCAN", "starting_structure": "a calculated one from the Materials Project"}, "ground_state": {"method": "r²SCAN", "program": "our DFT code", "energy_above_hull_meV_per_atom": 0, "magnetic_order": "none"}, "notes_on_the_results": {"notes": ["Charges from +1 to −1 were calculated, in a supercell of 78 atoms whose images lie 10.4 Å apart. There, at one mean-value k-point, away from Γ, VASP relaxed ten defect structures with PBEsol, and then, with r²SCAN, the best at each charge that the defect held. A relaxation stops, often at its first step in the second functional, once it is predicted to gain under 4 meV more in the first or 8 meV in the second, and that gain is counted. One that runs out of steps may have up to 50 meV left. The size correction (after Kumagai and Oba) uses a static permittivity of 17 to 37 by axis. Of three sites it is on the one that is lowest at a charge of −1, by 0.54 and 0.75 eV in PBEsol. Its other charges were started only there, and on another site its levels may differ.", "VASP then ran HSE06 on three of the defect's structures and on the perfect cell, with the atoms held. Those are the states that were stable in r²SCAN or might become so, and the hybrid hasn't tested any other charge. The valence-band top is the perfect cell's highest level, moved by r²SCAN's step from its k-point to the true top, and the gap of 2.5 eV is HSE06's by our DFT code.", "As the Fermi level rises through the gap, the defect's charge goes from 0 to −1. (0/−1) lies 1.34 eV above the valence-band top and 1.17 eV below the conduction-band bottom. No positive state was found to be stable in the gap (though the crossing (+1/0) lies only 0.04 eV inside the valence band).", "Counting from the valence-band top, the study from r²SCAN's energies, in the same gap, has (+1/0) at 0.23 eV; (0/−1) at 1.44 eV.", "At a charge of −1, it has 2 Ge at 1.97 to 2.03 Å and 3 Sr at 2.71 to 2.89 Å, where N had 2 Ge at 1.92 to 1.98 Å and 3 Sr at 2.64 to 3.09 Å. At a charge of 0, with one unpaired electron and 65% of the atoms' spin on one C, it has 2 Ge at 2.01 to 2.06 Å and 2 Sr at 2.71 to 2.90 Å, where N had 2 Ge at 1.92 to 1.98 Å and 2 Sr at 2.64 to 2.82 Å.", "HSE06 often makes so wide a gap too narrow, by a few tenths of an eV or, in the widest, by over 2 eV, so levels may lie further from one edge or both than is given, and one just inside the true gap may be missed."]}, "run_times": {"this_property": ["Our DFT code, r²SCAN single point (26 atoms, 24 k-points): 23 s on 4 vCPUs (AMD EPYC).", "Our DFT code, HSE06 single point with band energies (26 atoms, 30 k-points, bands at 3 k-points): 4.0 min on 16 vCPUs (AMD EPYC).", "Our DFT code, r²SCAN single point with band energies (26 atoms, 50 k-points, bands at 4 k-points): 26 s on 16 vCPUs (Intel Xeon).", "Our DFT code, r²SCAN DFPT Γ-point phonons, permittivity and Born charges with their ground state (26 atoms, 32 k-points, further k-points of its own for the field's response): 2.4 min on 16 vCPUs (AMD EPYC).", "Our DFT code, r²SCAN DFPT Γ-point phonons with their ground state (26 atoms, 147 k-points): 4.1 min on 16 vCPUs (AMD EPYC).", "pydefect, finite-size charge corrections, 12 runs: 3 s each on 4 vCPUs (AMD EPYC), summing to 36 s.", "Its runs, timed or not, include those on the perfect crystal, and the semilocal search for the defect's structures."]}}